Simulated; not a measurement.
{"formula": "CsGaH4", "space_group": "P4_2/nmc", "property": "spin–orbit splittings at the band edges", "method": {"name": "r²SCAN with spin–orbit coupling", "program": "dft", "known_error": "In our tests on 11 semiconductors with no atom heavier than tellurium, r²SCAN's split-off energies were typically 5% under the measured ones (in Carrier and Wei, arXiv:cond-mat/0403409), while its gaps are usually too narrow, and its spin splittings have had only one test against measurement (Sakano et al., arXiv:1205.3005)."}, "notes": ["The bands, and so the gap, were made self-consistent with spin–orbit coupling, with no atom moved.", "The crystal has an inversion, which with time reversal keeps every level twofold, so no band's spins are split.", "Coordinates of k are in the reciprocal axes of the conventional cell.", "The remaining notes are on the crystal's structure and ground state.", "The gap in r²SCAN is typically 20 to 30% too narrow, by our tests."], "values": {"r²SCAN_gap_without_the_coupling_eV": 5.06, "r²SCAN_gap_with_the_coupling_eV": 5.03, "valence_top_at": "Γ", "conduction_bottom_at": "near k = (0, 0, 0.31)", "valence_spin_splitting_meV": 0, "valence_spin_splitting_coefficient_α_eV_Å": 0, "conduction_spin_splitting_meV": 0, "conduction_spin_splitting_coefficient_α_eV_Å": 0}, "structure": {"origin_choice": 2, "cell": {"a": 5.567, "c": 7.794}, "sites": [["Cs", "2a", 0.75, 0.25, 0.75], ["Ga", "2b", 0.75, 0.25, 0.25], ["H", "8g", 0.25, 0.5173, 0.6324]], "relaxed_in": "r²SCAN", "starting_structure": "a calculated one from the Materials Project"}, "ground_state": {"method": "r²SCAN", "program": "dft", "energy_above_hull_meV_per_atom": 0, "magnetic_order": "none"}, "notes_on_the_results": {"notes": ["Without the coupling, neither edge is a threefold level that lies clear of the other bands, so no split-off energy is given."]}, "run_times": {"this_property": ["r²SCAN+SOC single point with band energies (12 atoms, 36 k-points, with a search for the band edges over many further k-points): 9 s on 16 vCPUs (Intel Xeon)."]}}